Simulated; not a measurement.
{"formula": "PbPdBr6", "space_group": "C2/c", "property": "orbital make-up of the electronic states", "method": {"name": "r²SCAN+rVV10, with Löwdin's projections of the states", "program": "our DFT code", "known_error": "In our tests on 61 crystals, our DFT code and VASP agreed within 0.05 eV on a centre and 1 point on a share nine times in ten, but another choice of orbitals often changes a share by 10 to 60% of itself, and typically moves a centre by 0.1 eV, or by 0.3 for an early metal's d and 0.7 for a metal's p."}, "notes": ["Our DFT code projects the states on free atoms' orbitals, made orthogonal by Löwdin's method, and our own script averages over energy, so counts and shares are approximate.", "A shell's centre is the mean energy of the middle 80% of its filled states, over all its element's atoms, and its marks are the means around their 10% and 90% points. Its count includes its share of the bonds, so a formally empty shell has one too.", "Energies are from the valence-band top, and states are counted down to −12 eV, or −17 for Pb 6s, Pb 6p and Br 4p. A shell may have gaps between its marks, so its centre is a mean and needn't be a level. Weight in a distant band can pull a mark far out, and the centre too.", "The shares of the highest filled and the lowest empty state are means over any states that are degenerate with them. Those within 0.3 eV can differ, since a flatter band nearby can outweigh that state.", "The rest of the states lies in shells that aren't named, such as most elements' outer s, or in no orbital, as between the atoms. Most metals' empty p shells aren't projected on, so their neighbours' counts and shares take in part of that weight.", "These states are calculated without spin–orbit coupling, which would split Br 4p and Pb 6p.", "The remaining notes are on the crystal's structure and ground state.", "In our tests on compounds of Rh, Ir, Pd, Pt or Au with oxygen or a halogen, the gap in r²SCAN+rVV10 was typically 30 to 50% narrower than HSE06's, which may itself be too wide."], "caution": "The crystal's structure or ground state is in some doubt; see the notes after the results.", "structure": {"cell": {"a": 9.701, "b": 9.085, "c": 10.612, "beta": 87.88}, "sites": [["Pb", "4e", 0, 0.0688, 0.25], ["Pd", "4c", 0.25, 0.25, 0], ["Br", "8f", 0.009, 0.3162, 0.0646], ["Br", "8f", 0.1985, 0.2805, 0.774], ["Br", "8f", 0.1867, 0.0142, 0.4973]], "relaxed_in": "r²SCAN+rVV10", "starting_structure": "a calculated one from the Alexandria database"}, "values": {"filled_shells": {"Pb 6s": {"electrons_per_atom": 2.0, "centre_eV": -6.51, "lower_mark_eV": -7.2, "upper_mark_eV": -1.6}, "Pb 6p": {"electrons_per_atom": 1.3, "centre_eV": null, "lower_mark_eV": null, "upper_mark_eV": -1.0}, "Pd 4d": {"electrons_per_atom": 8.5, "centre_eV": -3.48, "lower_mark_eV": -4.5, "upper_mark_eV": -1.0}, "Br 4p": {"electrons_per_atom": 5.2, "centre_eV": -1.65, "lower_mark_eV": -4.1, "upper_mark_eV": -0.3}}, "shares_within_0.3_eV_of_the_valence_band_top_percent": {"Br 4p": 94, "Pd 4d": 4, "Pb 6s": 1, "Pb 6p": 1, "the rest": 1}, "shares_within_0.3_eV_of_the_conduction_band_bottom_percent": {"Br 4p": 66, "Pd 4d": 30, "the rest": 3}, "shares_of_the_highest_filled_state_percent": {"Br 4p": 97, "Pb 6p": 1, "Pb 6s": 1, "Pd 4d": 1, "the rest": 1}, "shares_of_the_lowest_empty_state_percent": {"Br 4p": 63, "Pd 4d": 31, "Pb 6p": 2, "the rest": 4}}, "ground_state": {"method": "r²SCAN+rVV10", "program": "our DFT code", "energy_above_hull_meV_per_atom": 8, "magnetic_order": "none"}, "notes_on_the_results": {"notes": ["Part of Pb 6p lies far down, among the s bands, which pull its lower mark down to −14.2 eV, and can pull its centre too, which comes out at −3.61 eV, so neither is given as a value.", "The remaining notes are on the crystal's structure and ground state.", "The crystal's relaxation moved far from the starting structure.", "The crystal lies 8 meV per atom above another structure of this formula, one from our own calculations in space group P4_2/m."]}, "run_times": {"this_property": ["Our DFT code, r²SCAN+rVV10 single point with density of states (16 atoms, 48 k-points, 486-point k-mesh for the density of states): 62 s on 16 vCPUs (Intel Xeon)."]}}